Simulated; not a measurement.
{"formula": "KFeP2S7", "space_group": "C2", "property": "relaxed structure and formation energy", "method": {"name": "r²SCAN", "program": "dft", "known_error": "On compounds other than oxides and halides in our tests, it missed measured formation enthalpies by 0.06 eV per atom and volumes by 1.6% on average. Its competing phases and elements may have used any of our builds. Put on one zero, their energies agreed within 0.13 meV per atom in nine of ten, but about one magnetic run in fifty ended in another state."}, "notes": ["A learned potential took the relaxation's first steps, and DFT finished it. No distortion of lower symmetry was looked for, except any that an order of spins or orbitals brings, so the crystal may be unstable against one.", "The hull is built from a list of measured and predicted phases of these elements, in the same method. Most of those were relaxed by a learned potential and then loosely by DFT, which in a few left the potential's cell as it was.", "In our tests the cohesive energies of 22 transition metals missed by 0.4 eV per atom on average, and a compound carries its elements' errors in proportion.", "A label such as S1 counts that element's sites, in the structure's order.", "Our list of phases has no other structure of this formula, so none was compared.", "Its gap is called direct or indirect in the zone of the magnetic cell, which is twice as large as the crystal's primitive cell and folds its bands.", "r²SCAN can choose the wrong magnetic order, or give one to a crystal that really has none."], "caution": "Some of these results are doubtful; see the notes after them.", "values": {"formation_energy_eV_per_atom": -0.565, "energy_above_hull_meV_per_atom": 0, "cohesive_energy_eV_per_atom": 3.56, "band_gap_eV": 0.82, "gap_is_direct": false, "least_direct_gap_eV": 0.92, "density_g_per_cm3": 2.37, "volume_Å3_per_atom": 24.26, "magnetic_order": "antiferromagnetic", "kind_of_order_is_decided_in_this_method": true, "net_moment_μB_per_formula_unit": 0.0, "dimensions_of_bonding": 3, "is_polar": true, "nearest_neighbours_Å": {"P–S": 2.01, "Fe–S": 2.43, "K–S": 3.39}, "neighbours": {"K": "12 S at 3.39 to 4.12 Å [2 more S at 4.73 Å]", "Fe": "6 S (2 at 2.43, 2 at 2.49 and 2 at 2.50 Å) [FeS₆ octahedron, angles 82 to 103°]", "P": "4 S (2 at 2.01, 1 at 2.03 and 1 at 2.15 Å)", "S1": "2 P at 2.15 Å (108° apart) and 2 K at 3.43 Å", "S2 and S4": "1 P at 2.01 Å, 1 Fe at 2.49 to 2.50 Å (P–S–Fe 85 to 115°) and 1 K at 3.39 to 3.58 Å", "S3": "1 P at 2.03 Å, 1 Fe at 2.43 Å (P–S–Fe 87°) and 2 K at 3.63 and 4.05 Å"}, "shortest_distances_of_other_pairs_Å": {"K–P": 4.21}, "lowest_mixture_of_other_formulas": [{"formula": "K2P2S6", "space_group": "Immm", "share_of_atoms": 0.455, "formation_energy_eV_per_atom": -0.795, "structure_is_from": "the Materials Project"}, {"formula": "P4S9", "space_group": "P2_1/c", "share_of_atoms": 0.236, "formation_energy_eV_per_atom": -0.225, "structure_is_from": "the Materials Project"}, {"formula": "FeS2", "space_group": "Pnnm", "share_of_atoms": 0.218, "formation_energy_eV_per_atom": -0.518, "structure_is_from": "the Materials Project"}, {"formula": "FePS3", "space_group": "C2/m", "share_of_atoms": 0.091, "formation_energy_eV_per_atom": -0.413, "structure_is_from": "the Materials Project"}], "energy_above_that_mixture_meV_per_atom": 0}, "structure": {"cell": {"a": 8.608, "b": 9.766, "c": 6.411, "beta": 97.9}, "sites": [["K", "2a", 0, 0, 0], ["Fe", "2b", 0, 0.6014, 0.5], ["P", "4c", 0.201, 0.2537, 0.5788], ["S", "2b", 0, 0.124, 0.5], ["S", "4c", 0.145, 0.4241, 0.7282], ["S", "4c", 0.1615, 0.6299, 0.2198], ["S", "4c", 0.1896, 0.7725, 0.6779]], "relaxed_in": "r²SCAN", "before_relaxation": {"source": "a calculated one from the Alexandria database", "space_group": "C2", "cell": {"a": 8.584, "b": 9.545, "c": 6.567, "beta": 97.72}, "sites": [["K", "2a", 0, 0, 0], ["Fe", "2b", 0, 0.616, 0.5], ["P", "4c", 0.2025, 0.2688, 0.5738], ["S", "2b", 0, 0.1357, 0.5], ["S", "4c", 0.1424, 0.4487, 0.7085], ["S", "4c", 0.1527, 0.6435, 0.2343], ["S", "4c", 0.1713, 0.7763, 0.669]]}}, "notes_on_the_results": {"notes": ["Through its 6 S, Fe shares edges with 2 P, and corners with 2 P. Through its 4 S, P shares an edge with 1 Fe, and corners with 1 Fe and 1 P (P–S–P 108°). That count leaves out K.", "The formation energy is relative to bcc K, ferromagnetic bcc Fe, black P (measured enthalpies usually start from red P or else from white P, which lies higher) and orthorhombic S₈.", "The FeS₂ in the mixture lies 11 meV per atom below its usual form, which is in space group Pa-3 (COD 7700358).", "Without a U, the gap in r²SCAN of a compound with moments on an open d shell can be several times too narrow."]}, "run_times": {"relaxation_and_ground_state": ["The learned potential PET-OMat, first guess at the structure, which DFT may not use (11 atoms): 11 s on 4 vCPUs (AMD EPYC).", "r²SCAN single point, 6 runs (11 atoms): from 15 s (75 k-points, light settings) to 39 s (96 k-points, spin-polarised, light settings) on 4 vCPUs (Intel Xeon), summing to 3.2 min.", "r²SCAN single point, 26 runs (spin-polarised): from 7 s (11 atoms, 180 k-points, light settings) to 53 s (44 atoms, 24 k-points, light settings) on 16 vCPUs, summing to 9.3 min.", "r²SCAN relaxation, 5 runs (spin-polarised): from 41 s (11 atoms, 75 k-points, 11 steps) to 76 s (22 atoms, 45 k-points, 8 steps) on 16 vCPUs, summing to 5.2 min.", "r²SCAN single point with band energies, 2 runs (22 atoms, 75 k-points, spin-polarised): 64 s (bands at 26 k-points) and 1.8 min (bands at 102 k-points) on 16 vCPUs (Intel Xeon).", "Together these used 4.9 vCPU-hours."]}}